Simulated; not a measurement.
{"formula": "Ca4P2Te", "space_group": "I-42d", "property": "spin–orbit splittings at the band edges", "method": {"name": "r²SCAN with spin–orbit coupling", "program": "dft", "known_error": "In our tests on 11 semiconductors with no atom heavier than tellurium, r²SCAN's split-off energies were typically 5% under the measured ones (in Carrier and Wei, arXiv:cond-mat/0403409), while its gaps are usually too narrow, and its spin splittings have had only one test against measurement (Sakano et al., arXiv:1205.3005)."}, "notes": ["The bands, and so the gap, were made self-consistent with spin–orbit coupling, with no atom moved.", "Coordinates of k are in the reciprocal axes of the conventional cell.", "The remaining notes are on the crystal's structure and ground state.", "The gap in r²SCAN+rVV10 is typically 20 to 30% too narrow, by our tests."], "values": {"r²SCAN_gap_without_the_coupling_eV": 2.02, "r²SCAN_gap_with_the_coupling_eV": 1.95, "valence_top_at": "Γ", "conduction_bottom_at": "near k = (0.75, 0.25, 0.17)", "valence_split_off_energy_eV": 0.19, "valence_spin_splitting_meV": 0, "valence_spin_splitting_coefficient_α_eV_Å": 0.07, "conduction_spin_splitting_meV": 1}, "structure": {"cell": {"a": 8.96, "c": 8.887}, "sites": [["Ca", "16e", 0.0725, 0.1725, 0.3199], ["P", "8d", 0.3721, 0.25, 0.125], ["Te", "4a", 0, 0, 0]], "relaxed_in": "r²SCAN+rVV10", "starting_structure": "a guess, made by putting other elements into another crystal's structure, and relaxing or resizing it with learned potentials"}, "ground_state": {"method": "r²SCAN+rVV10", "program": "dft", "energy_above_hull_meV_per_atom": 0, "magnetic_order": "none"}, "notes_on_the_results": {"notes": ["Without the coupling, the valence edge at Γ has three levels within 7.9 meV. With it, the second pair of levels there lies 18 meV lower than the first, and the third 200 meV lower. That fits one threefold level which the crystal field has split, with a split-off energy of 191 meV, though the levels' orbitals weren't examined.", "Without the coupling, the conduction edge isn't a threefold level that lies clear of the other bands, so it gets no split-off energy.", "Spins at the valence edge: the band's two branches lie within 1 meV of each other. Near Γ they part by 2αk, with a linear coefficient α of 0.07 eV Å across [0 0 1] and next to nothing along it. The spins turn the opposite way to k as k goes round the point, in Dresselhaus's pattern. Their component along any one axis makes up at most 50% of their squared length, with each direction of k weighted by its splitting squared. Rashba's pattern makes up 0% of the spins' squared length, with the same weights.", "Spins at the conduction edge: the band's two branches lie within 1 meV of each other. The edge is a valley away from the k-points at which time reversal makes them meet, so it has no linear coefficient."]}, "run_times": {"this_property": ["r²SCAN single point, 2 runs (14 atoms): 13 s (3×3×3 k-mesh) and 30 s (5×5×5 k-mesh) on 4 vCPUs (AMD EPYC).", "r²SCAN single point with band energies, 4 runs (14 atoms, 3×3×3 k-mesh): from 19 s (bands at 15 k-points) to 33 s (bands at 37 k-points) on 4 vCPUs (AMD EPYC), summing to 95 s.", "r²SCAN+SOC single point with band energies (14 atoms, 3×3×3 k-mesh, with a search for the band edges over many further k-points): 39 s on 16 vCPUs (AMD EPYC).", "Together these used 20 vCPU-minutes."]}}